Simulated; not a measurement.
{"formula": "La2Ni4AuP3", "space_group": "P-4m2", "property": "orbital make-up of the electronic states", "method": {"name": "r²SCAN, with Löwdin's projections of the states", "program": "our DFT code", "known_error": "In our tests on 61 crystals, our DFT code and VASP agreed within 0.05 eV on a centre and 1 point on a share nine times in ten, but another choice of orbitals often changes a share by 10 to 60% of itself, and typically moves a centre by 0.1 eV, or by 0.3 for an early metal's d and 0.7 for a metal's p."}, "notes": ["Our DFT code projects the states on free atoms' orbitals, made orthogonal by Löwdin's method, and our own script averages over energy, so counts and shares are approximate.", "A shell's centre is the mean energy of the middle 80% of its filled states, over all its element's atoms, and its marks are the means around their 10% and 90% points. Its count includes its share of the bonds, so a formally empty shell has one too.", "Energies are from the Fermi level, and states are counted down to −12 eV, or −17 for La 5d and P 3p. A shell may have gaps between its marks, so its centre is a mean and needn't be a level. Weight in a distant band can pull a mark far out, and the centre too.", "Densities of states are of both spins, and are converged to about 5%, except beside narrow peaks and in dips. Those at the Fermi level are averaged over about 0.1 eV, so beside a steep edge they take in its tail.", "The rest of the states lies in shells that aren't named, such as most elements' outer s, or in no orbital, as between the atoms. Most metals' empty p shells aren't projected on, so their neighbours' counts and shares take in part of that weight.", "The d shell of La is wide enough to take in part of the neighbours' states, so its weight in the filled states and at the Fermi level can be too high.", "The f shell of La is empty in the free atom, so its count is mixed in from other states, and its weight in the filled states and at the Fermi level depends much on the projection.", "These states are calculated without spin–orbit coupling, which would split Au 5d."], "values": {"filled_shells": {"La 5d": {"electrons_per_atom": 2.3, "centre_eV": -3.21, "lower_mark_eV": null, "upper_mark_eV": -0.5}, "La 4f": {"electrons_per_atom": 0.2, "centre_eV": -2.16, "lower_mark_eV": -5.7, "upper_mark_eV": -0.3}, "Ni 3d": {"electrons_per_atom": 8.9, "centre_eV": -1.91, "lower_mark_eV": -3.9, "upper_mark_eV": -0.7}, "Au 5d": {"electrons_per_atom": 9.6, "centre_eV": -5.32, "lower_mark_eV": -6.3, "upper_mark_eV": -2.5}, "P 3p": {"electrons_per_atom": 3.8, "centre_eV": -4.13, "lower_mark_eV": -6.3, "upper_mark_eV": -1.1}}, "states_at_the_fermi_level_per_eV_per_atom": 0.52, "mean_states_per_eV_per_atom_in_ranges_from_the_fermi_level": {"−1.5 to 0 eV": 0.96, "−0.3 to 0 eV": 0.68, "0 to 0.3 eV": 0.43, "0 to 1.5 eV": 0.38}, "shares_at_the_fermi_level_percent": {"Ni 3d": 50, "P 3p": 20, "La 5d": 17, "La 4f": 3, "Au 5d": 2, "the rest": 8}, "states_at_the_fermi_level_per_eV_per_atom_of_its_element": {"La 5d": 0.44, "La 4f": 0.087, "Ni 3d": 0.64, "Au 5d": 0.098, "P 3p": 0.34}}, "structure": {"cell": {"a": 4.125, "c": 9.491}, "sites": [["La", "2g", 0, 0.5, 0.2406], ["Ni", "1a", 0, 0, 0], ["Ni", "1b", 0.5, 0.5, 0], ["Ni", "2g", 0, 0.5, 0.6393], ["Au", "1c", 0.5, 0.5, 0.5], ["P", "1d", 0, 0, 0.5], ["P", "2g", 0, 0.5, 0.8773]], "relaxed_in": "r²SCAN", "starting_structure": "a calculated one from the Alexandria database"}, "ground_state": {"method": "r²SCAN", "program": "our DFT code", "energy_above_hull_meV_per_atom": 127, "magnetic_order": "none"}, "notes_on_the_results": {"notes": ["Part of La 5d lies far down, among the s bands, which pull its lower mark down to −9.0 eV, so that isn't given as a value.", "Within 1.5 eV of the Fermi level the density of states, per eV and atom and averaged over about 0.1 eV, is highest (2.07) at the lower end of that range. Within 1.5 eV of the Fermi level it is lowest (0.24) at +1.40 eV."]}, "run_times": {"this_property": ["Our DFT code, r²SCAN single point with density of states (10 atoms, 324 k-points, 1,792-point k-mesh for the density of states): 48 s on 16 vCPUs (Intel Xeon)."]}}